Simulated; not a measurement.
{"formula": "NaLi2CuBr4", "space_group": "I-42m", "property": "effective masses", "method": {"name": "r²SCAN+rVV10 without spin–orbit coupling or phonons, as the bare bands' conductivity masses, averaged over each edge's carriers at 300 K", "program": "The DFT code and BoltzTraP2 26.3.1", "known_error": "We have no test on bands as narrow as its holes', whose masses depend strongly on the functional, and whose real carriers often hop as small polarons, while in our tests the electrons' masses of 12 semiconductors were 8% off HSE06's."}, "notes": ["A carrier's mass is the harmonic mean over directions.", "The distance to the next band is the least at one k-point, among the states within 0.1 eV of the edge.", "Spin–orbit coupling splits a degenerate valence top, and can make the holes' density-of-states mass lighter.", "Coordinates of k are in the reciprocal axes of the conventional cell.", "The remaining notes are on the crystal's structure and ground state.", "r²SCAN binds monovalent Cu in halides too weakly against divalent Cu and the metal, by 0.3 to 0.5 eV for each Cu atom in our tests against measurement. So it makes the real CuCl, CuBr and CuI unstable, and halides with less Cu too stable.", "r²SCAN+rVV10 puts Cu's and Ag's filled d levels too high, so such a compound's gap is typically 1 to 2 eV too narrow, and can close."], "caution": "Some of these results are doubtful; see the notes after them.", "values": {"electron_mass_mₑ": 0.36, "electron_masses_by_direction_mₑ": {"in the ab plane": 0.37, "along c": 0.36}, "electron_density_of_states_mass_mₑ": 0.36, "effective_density_of_conduction_states_at_300_K_per_cm3": 5.4e+18, "conduction_bottom_at": "Γ", "distance_to_the_next_conduction_band_eV": 1.28, "hole_mass_mₑ": 31, "hole_masses_by_direction_mₑ": {"in the ab plane": 27, "along c": 46}, "hole_density_of_states_mass_mₑ": 33, "effective_density_of_valence_states_at_300_K_per_cm3": 4.9e+21, "valence_top_at": "Γ", "distance_to_the_next_valence_band_eV": 0.0}, "structure": {"cell": {"a": 6.039, "c": 11.353}, "sites": [["Na", "2a", 0, 0, 0], ["Li", "4d", 0, 0.5, 0.25], ["Cu", "2b", 0, 0, 0.5], ["Br", "8i", 0.2263, 0.2263, 0.3675]], "relaxed_in": "r²SCAN+rVV10", "starting_structure": "a calculated one from the Alexandria database"}, "ground_state": {"method": "r²SCAN+rVV10", "program": "dft", "energy_above_hull_meV_per_atom": 66, "magnetic_order": "none"}, "notes_on_the_results": {"notes": ["Two bands meet at the valence top, to within 5 meV.", "With spin–orbit coupling the valence top is at the zone-boundary point k = (0.5, 0.5, 0), so the holes' masses may differ from these."]}, "run_times": {"this_property": ["r²SCAN+rVV10 single point with band energies, 5 runs (8 atoms, 75 k-points): from 7 s (bands at 1 k-point) to 15 s (bands at 51 k-points) on 4 vCPUs (Intel Xeon), summing to 59 s.", "r²SCAN+rVV10 single point with band energies, 2 runs (8 atoms, 75 k-points, bands at 320 k-points): 13 to 20 s each on 16 vCPUs (Intel Xeon).", "BoltzTraP2, band interpolation and Boltzmann transport (8 atoms, 6 bands, 151 irreducible k-points): 9 s on 4 vCPUs (AMD EPYC).", "Together these used 13 vCPU-minutes."]}}